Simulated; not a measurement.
{"formula": "La3Pt4Sn4", "space_group": "Immm", "property": "orbital make-up of the electronic states", "method": {"name": "r²SCAN, with Löwdin's projections of the states", "program": "our DFT code", "known_error": "In our tests on 61 crystals, our DFT code and VASP agreed within 0.05 eV on a centre and 1 point on a share nine times in ten, but another choice of orbitals often changes a share by 10 to 60% of itself, and typically moves a centre by 0.1 eV, or by 0.3 for an early metal's d and 0.7 for a metal's p."}, "notes": ["Our DFT code projects the states on free atoms' orbitals, made orthogonal by Löwdin's method, and our own script averages over energy, so counts and shares are approximate.", "A shell's centre is the mean energy of the middle 80% of its filled states, over all its element's atoms, and its marks are the means around their 10% and 90% points. Its count includes its share of the bonds, so a formally empty shell has one too.", "Energies are from the Fermi level, and states are counted down to −12 eV, or −17 for La 5d, Sn 5s and Sn 5p. A shell may have gaps between its marks, so its centre is a mean and needn't be a level. Weight in a distant band can pull a mark far out, and the centre too.", "Densities of states are of both spins, and are converged to about 5%, except beside narrow peaks and in dips. Those at the Fermi level are averaged over about 0.1 eV, so beside a steep edge they take in its tail.", "The rest of the states lies in shells that aren't named, such as most elements' outer s, or in no orbital, as between the atoms. Most metals' empty p shells aren't projected on, so their neighbours' counts and shares take in part of that weight.", "The d shell of La is wide enough to take in part of the neighbours' states, so its weight in the filled states and at the Fermi level can be too high.", "The f shell of La is empty in the free atom, so its count is mixed in from other states, and its weight in the filled states and at the Fermi level depends much on the projection.", "These states are calculated without spin–orbit coupling, which would split Pt 5d and Sn 5p."], "values": {"filled_shells": {"La 5d": {"electrons_per_atom": 2.2, "centre_eV": -2.77, "lower_mark_eV": -6.6, "upper_mark_eV": -0.3}, "La 4f": {"electrons_per_atom": 0.2, "centre_eV": -2.18, "lower_mark_eV": -4.5, "upper_mark_eV": -0.2}, "Pt 5d": {"electrons_per_atom": 9.0, "centre_eV": -3.65, "lower_mark_eV": -4.9, "upper_mark_eV": -2.3}, "Sn 5s": {"electrons_per_atom": 1.4, "centre_eV": -7.95, "lower_mark_eV": -10.0, "upper_mark_eV": -2.7}, "Sn 5p": {"electrons_per_atom": 2.6, "centre_eV": -3.47, "lower_mark_eV": -6.7, "upper_mark_eV": -0.8}}, "states_at_the_fermi_level_per_eV_per_atom": 0.59, "mean_states_per_eV_per_atom_in_ranges_from_the_fermi_level": {"−1.5 to 0 eV": 0.43, "−0.3 to 0 eV": 0.52, "0 to 0.3 eV": 0.54, "0 to 1.5 eV": 0.53}, "shares_at_the_fermi_level_percent": {"La 5d": 40, "Sn 5p": 24, "Pt 5d": 11, "La 4f": 5, "Sn 5s": 3, "the rest": 17}, "states_at_the_fermi_level_per_eV_per_atom_of_its_element": {"La 5d": 0.86, "La 4f": 0.11, "Pt 5d": 0.18, "Sn 5s": 0.052, "Sn 5p": 0.39}}, "structure": {"cell": {"a": 4.345, "b": 7.611, "c": 15.434}, "sites": [["La", "2a", 0, 0, 0], ["La", "4j", 0.5, 0, 0.3833], ["Pt", "4h", 0, 0.1974, 0.5], ["Pt", "4i", 0, 0, 0.2191], ["Sn", "8l", 0, 0.3003, 0.3303]], "relaxed_in": "r²SCAN", "starting_structure": "a calculated one from the Alexandria database"}, "ground_state": {"method": "r²SCAN", "program": "our DFT code", "energy_above_hull_meV_per_atom": 53, "magnetic_order": "none"}, "notes_on_the_results": {"notes": ["Within 1.5 eV of the Fermi level the density of states, per eV and atom and averaged over about 0.1 eV, is highest (0.74) at the upper end of that range. Within 1.5 eV of the Fermi level it is lowest (0.34) at −0.60 eV."]}, "run_times": {"this_property": ["Our DFT code, r²SCAN single point with density of states (11 atoms, 9×9×9 k-mesh, 16×16×16 k-mesh for the density of states): 1.8 min on 16 vCPUs (AMD EPYC)."]}}